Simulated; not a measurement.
{"formula": "Sr2CaWO6", "space_group": "P2_1/c", "property": "point defect", "of": {"defect": "W vacancy"}, "method": {"name": "r²SCAN supercell at one k-point, searched from several starting structures in PBEsol, corrected for its size, and set against HSE06's band edges", "program": "VASP 6.6.1, with our DFT code for the band edges and the permittivity, and pydefect 0.10.1 for the correction"}, "notes": ["Charges from +4 to −6 were calculated, in a supercell of 80 atoms whose images lie 11.5 Å apart. There, at one mean-value k-point, away from Γ, VASP relaxed 93 defect structures with PBEsol, and then, with r²SCAN, the best at each charge that the defect held. A relaxation stops, often at its first step in the second functional, once it is predicted to gain under 4 meV more in the first or 8 meV in the second, and that gain is counted. One that runs out of steps may have up to 50 meV left. The size correction (after Kumagai and Oba) uses a static permittivity of 19 to 21 by axis.", "The band edges are HSE06's, by our DFT code, 4.6 eV apart. Aligned by the mean electrostatic potential, HSE06's valence-band top lies 0.75 eV below r²SCAN's, and its conduction-band bottom 0.39 eV above r²SCAN's, whose gap is 3.49 eV with the supercell's settings. These values leave out spin–orbit coupling, which narrows the ground state's gap by 0.04 eV. Unless it is said below, a deep level stays put while those edges move, so its depth changes by that edge's shift.", "Only the nearest neighbours are listed, so longer bonds may be left out.", "The remaining notes are on the crystal's structure and ground state.", "In a wide-gap oxide of Ti, V, Nb, Ta, Mo or W, the gap in r²SCAN is typically 0 to 15% below the measured edge of absorption, by our tests."], "caution": "Some of these results are doubtful; see the notes after them.", "values": {"stable_charges": null, "transition_levels": null}, "structure": {"cell": {"a": 5.759, "b": 5.876, "c": 10.026, "beta": 125.22}, "sites": [["Sr", "4e", 0.2391, 0.0426, 0.7485], ["Ca", "2a", 0, 0, 0], ["W", "2d", 0.5, 0, 0.5], ["O", "4e", 0.1918, 0.1874, 0.4602], ["O", "4e", 0.2691, 0.7325, 0.4524], ["O", "4e", 0.3557, 0.0271, 0.2733]], "relaxed_in": "r²SCAN", "starting_structure": "a measured one from the Crystallography Open Database"}, "ground_state": {"method": "r²SCAN", "program": "our DFT code", "energy_above_hull_meV_per_atom": 0, "magnetic_order": "none"}, "notes_on_the_results": {"notes": ["The defect's levels aren't settled, since at a charge of +4, +2 and 0 a run didn't finish or didn't settle.", "The study goes on without counting those runs of the defect, so none of the numbers below is settled. As the Fermi level rises through the gap, the defect's charge goes from +4 to +3, then +2, then +1, then −1, then −2, then −5, then −6. (+4/+3) lies 0.36 eV above the valence-band top and 4.27 eV below the conduction-band bottom. (+3/+2) lies 1.35 eV above the valence-band top and 3.28 eV below the conduction-band bottom. (+2/+1) lies 1.99 eV above the valence-band top and 2.64 eV below the conduction-band bottom. (+1/−1) lies 2.03 eV above the valence-band top and 2.60 eV below the conduction-band bottom. It takes more than one electron at once (negative U), and there the charge 0 lies 0.17 eV higher. (−1/−2) lies 2.30 eV above the valence-band top and 2.32 eV below the conduction-band bottom. (−2/−5) lies 3.13 eV above the valence-band top and 1.50 eV below the conduction-band bottom. It takes more than one electron at once (negative U), and there the charge −3 lies 0.17 eV higher and −4 lies 0.12 eV higher. (−5/−6) lies 3.50 eV above the valence-band top and 1.13 eV below the conduction-band bottom: its hole traps itself on a single O (one with 1 Ca and 4 Sr neighbours). That comes from the closed shell's own orbital, counted from the band edge, which avoids the self-interaction that spreads such a carrier. This level moves with that edge, so HSE06's shift is no part of its depth.", "At a charge of −6, its 6 nearest O (at first 1.93 Å away) move about 0.3 Å outwards. At a charge of −2, one Sr atom nearby moves 1.1 Å towards the site, and then has 6 O at 2.34 to 2.85 Å, while 2 other Sr atoms move 0.6 to 0.8 Å towards the site, and 4 atoms have between them formed 2 O–O bonds of 1.50 Å. At a charge of −1, with one unpaired electron and 81% of the atoms' spin on three O, one O atom nearby moves 1.0 Å, and then has 1 O at 1.49 Å, while 3 other O atoms move 0.5 to 0.9 Å, and 4 atoms have between them formed 2 O–O bonds of 1.43 to 1.49 Å. At a charge of +1, with one unpaired electron and 88% of the atoms' spin on three O, one O atom nearby moves 1.4 Å, and then has 2 O at 1.46 Å, while one other O atom moves 1.1 Å, and 5 atoms have between them formed 3 O–O bonds of 1.42 to 1.47 Å. At a charge of +2, one O atom nearby moves 1.6 Å, and then has 2 O at 1.46 Å, while one other O atom moves 1.6 Å, and 6 atoms have between them formed 4 O–O bonds of 1.46 Å. At a charge of −5 the defect has the trapped hole. 72% of its orbital is on one O, with 8% on another O and 7% on one Ca nearby. The first O's bond to Ca, of 2.11 Å, lengthens by 0.05 Å, and its 4 bonds to Sr, of 2.39 to 2.76 Å, lengthen by between 0.09 and 0.19 Å.", "Formation energy, not settled: 6.79 eV with the Fermi level in mid-gap (1.36 eV at the valence-band top and −3.48 eV at the conduction-band bottom), under the conditions of growth that favour the defect most, with a chemical potential, counted from the element at 0 K, of −8.94 eV for W, in equilibrium with O₂ gas at 1000 K and 1 bar, solid CaO from the Materials Project and solid SrO from the Materials Project. Under the conditions that favour it least, it costs 8.94 eV more. Where the energy is below zero, the defect would form until it had moved the Fermi level.", "At a charge of −1 the defect can capture an electron from the conduction-band bottom, which frees 2.32 eV. Its luminescence isn't settled, since its levels aren't, so these numbers are only for information. The atoms then move, by 3.1 amu^½ Å in mass-weighted distance, and give 0.90 eV to phonons, so the emission peaks at 1.42 eV. Of that relaxation, 0.34 eV is the correction for the cell's size, mostly for the ions' polarisation beyond it. The motion and its forces are only those within the cell. By the forces that set off that motion, the phonons' mean energy is 60 meV, and so the Huang–Rhys factor is 15. That makes the band 0.55 eV wide at half its height in the cold, and 0.60 eV at 300 K. The two states' parabolas cross 0.56 eV up, which is the classical barrier to capture without light. Any error in HSE06's gap passes into these energies.", "At a charge of +4, +2, 0 and −2 at least one starting structure didn't settle, or rearranged the whole cell, and is left out. At a charge of −4 or above, the vacancy's holes can bond the anions around it in many ways. So further starting structures brought those anions together, or moved one towards the empty site. The most promising new structures, if any, were also relaxed in r²SCAN, and count where it finds them clearly lower. A still lower one isn't ruled out. At a charge of −6 the correction for the cell's size is 5.2 eV. It takes the charge as a point, and hasn't been tested here at so high a charge, so what rests on that state is less sure than usual."], "on_the_method": {"known_error": "This sort of defect wasn't checked systematically, but donors' levels deeper than 0.1 eV were 0.4 eV from measured ones on average, and anion vacancies' 0.6 eV; formation energies were 0.5 eV off for Schottky and Frenkel pairs, nearly all in halides, and a like calculation of neutral oxygen vacancies was 0.8 eV off."}}, "run_times": {"this_property": ["Our DFT code, r²SCAN single point (20 atoms, 36 k-points): 10 s on 4 vCPUs (Intel Xeon).", "Our DFT code, HSE06 single point with band energies (20 atoms, 24 k-points, bands at 5 k-points): 2.0 min on 16 vCPUs (AMD EPYC).", "Our DFT code, r²SCAN single point with band energies (20 atoms, 64 k-points, bands at 4 k-points): 17 s on 4 vCPUs (AMD EPYC).", "Our DFT code, r²SCAN DFPT Γ-point phonons, permittivity and Born charges with their ground state (20 atoms, 36 k-points, further k-points of its own for the field's response): 57 s on 16 vCPUs (AMD EPYC).", "pydefect, finite-size charge corrections, 106 runs: 2 to 5 s each on 4 vCPUs, summing to 4.3 min.", "Its runs, timed or not, include those on the perfect crystal, and any on an element, but not those behind its hull of competing phases."]}}